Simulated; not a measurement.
{"formula": "C6H14Cl2FeNO5", "space_group": "P-1", "property": "orbital make-up of the electronic states", "method": {"name": "r²SCAN+rVV10, with Löwdin's projections of the states", "program": "our DFT code", "known_error": "In our tests on 61 crystals, our DFT code and VASP agreed within 0.05 eV on a centre and 1 point on a share nine times in ten, but another choice of orbitals often changes a share by 10 to 60% of itself, and typically moves a centre by 0.1 eV, or by 0.3 for an early metal's d and 0.7 for a metal's p."}, "notes": ["Our DFT code projects the states on free atoms' orbitals, made orthogonal by Löwdin's method, and our own script averages over energy, so counts and shares are approximate.", "A shell's centre is the mean energy of the middle 80% of its filled states, over all its element's atoms, and its marks are the means around their 10% and 90% points. Its count includes its share of the bonds, so a formally empty shell has one too.", "Energies are from the valence-band top, and states are counted down to −12 eV. A shell may have gaps between its marks, so its centre is a mean and needn't be a level. Weight in a distant band can pull a mark far out, and the centre too.", "The shares of the highest filled and the lowest empty state are means over any states that are degenerate with them. Those within 0.3 eV can differ, since a flatter band nearby can outweigh that state.", "The rest of the states lies in shells that aren't named, such as most elements' outer s, or in no orbital, as between the atoms. Most metals' empty p shells aren't projected on, so their neighbours' counts and shares take in part of that weight.", "The remaining notes are on the crystal's structure and ground state.", "Without a U, the gap in r²SCAN+rVV10 of a compound with moments on an open d shell can be several times too narrow.", "r²SCAN+rVV10 can choose the wrong magnetic order, or give one to a crystal that really has none."], "caution": "Some of these results are doubtful; see the notes after them.", "values": {"filled_shells": {"N 2p": {"electrons_per_atom": 3.2, "centre_eV": -6.26, "lower_mark_eV": -10.4, "upper_mark_eV": -2.6}, "H 1s": {"electrons_per_atom": 0.6, "centre_eV": -4.97, "lower_mark_eV": -9.9, "upper_mark_eV": -2.6}, "Fe 3d": {"electrons_per_atom": 5.8, "centre_eV": -3.82, "lower_mark_eV": -5.6, "upper_mark_eV": -0.9}, "C 2p": {"electrons_per_atom": 2.7, "centre_eV": -4.76, "lower_mark_eV": -8.8, "upper_mark_eV": -2.6}, "O 2p": {"electrons_per_atom": 4.8, "centre_eV": -3.88, "lower_mark_eV": -7.8, "upper_mark_eV": -1.1}, "Cl 3p": {"electrons_per_atom": 5.6, "centre_eV": -1.34, "lower_mark_eV": -3.2, "upper_mark_eV": -0.5}}, "shares_within_0.3_eV_of_the_valence_band_top_percent": {"Cl 3p": 50, "O 2p": 24, "Fe 3d": 21, "C 2p": 2, "the rest": 3}, "shares_within_0.3_eV_of_the_conduction_band_bottom_percent": {"Fe 3d": 84, "Cl 3p": 9, "O 2p": 4, "C 2p": 2, "the rest": 1}, "shares_of_the_highest_filled_state_percent": {"Cl 3p": 51, "O 2p": 25, "Fe 3d": 20, "C 2p": 1, "the rest": 3}, "shares_of_the_lowest_empty_state_percent": {"Fe 3d": 84, "Cl 3p": 8, "O 2p": 4, "C 2p": 3, "the rest": 1}}, "structure": {"cell": {"a": 7.138, "b": 8.554, "c": 9.795, "alpha": 91.77, "beta": 98, "gamma": 94.03}, "sites": [["N", "2i", 0.0679, 0.2387, 0.3015], ["H", "2i", 0.0123, 0.2764, 0.2039], ["H", "2i", 0.0381, 0.8202, 0.5164], ["H", "2i", 0.0273, 0.3758, 0.9949], ["H", "2i", 0.0829, 0.4668, 0.3917], ["H", "2i", 0.1342, 0.9398, 0.664], ["H", "2i", 0.1107, 0.0177, 0.2151], ["H", "2i", 0.1623, 0.7204, 0.0001], ["H", "2i", 0.2237, 0.5962, 0.6254], ["H", "2i", 0.2473, 0.3386, 0.4752], ["H", "2i", 0.2462, 0.067, 0.3801], ["H", "2i", 0.2837, 0.422, 0.3144], ["H", "2i", 0.3232, 0.7294, 0.7613], ["H", "2i", 0.3102, 0.1591, 0.2308], ["H", "2i", 0.3693, 0.7619, 0.591], ["Fe", "2i", 0.374, 0.2378, 0.8334], ["C", "2i", 0.094, 0.8195, 0.6261], ["C", "2i", 0.1788, 0.3765, 0.3767], ["C", "2i", 0.1927, 0.111, 0.2802], ["C", "2i", 0.2614, 0.7201, 0.6526], ["C", "2i", 0.398, 0.9632, 0.9902], ["C", "2i", 0.4515, 0.4678, 0.0593], ["O", "2i", 0.0694, 0.645, 0.9465], ["O", "2i", 0.2766, 0.0308, 0.9132], ["O", "2i", 0.3591, 0.3378, 0.0373], ["O", "2i", 0.3708, 0.8405, 0.0534], ["O", "2i", 0.4747, 0.5514, 0.1691], ["Cl", "2i", 0.078, 0.2974, 0.7536], ["Cl", "2i", 0.462, 0.1412, 0.6386]], "relaxed_in": "r²SCAN+rVV10", "starting_structure": "a measured one from the Crystallography Open Database"}, "ground_state": {"method": "r²SCAN+rVV10", "program": "our DFT code", "energy_above_hull_meV_per_atom": 121, "magnetic_order": "antiferromagnetic"}, "notes_on_the_results": {"notes": ["What a shell has below the lowest energy that is counted, as in the 2s bands of N, O and F, is left out, so its count can be short. That limit may run through a band here, so the marks and centres of N 2p may depend on it.", "The remaining notes are on the crystal's structure and ground state.", "Its volume ends 6% smaller than in the measured structure from which it began. The calculation leaves out thermal and zero-point expansion."]}, "run_times": {"this_property": ["Our DFT code, r²SCAN+rVV10 single point with density of states (58 atoms, 36 k-points, 336-point k-mesh for the density of states, spin-polarised): 20 min on 16 vCPUs (AMD EPYC)."]}}